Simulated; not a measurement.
{"formula": "InAlN2", "space_group": "Pmc2_1", "property": "infrared spectrum", "method": {"name": "r²SCAN, from the harmonic vibrations at Γ and the Born charges", "program": "dft", "known_error": "In our tests of r²SCAN on 200 measured infrared and Raman lines of 41 crystals, half of the frequencies were within 1.6% and nine in ten within 7%, soft ones worst, but no intensity was compared with a measurement."}, "notes": ["By symmetry, the optical modes are 4A2, seen in Raman spectra alone; and 7A1 + 3B1 + 7B2, seen in both Raman and infrared spectra.", "The lines are at their harmonic, transverse frequencies. Stability away from Γ wasn't calculated. Intensities are areas, averaged over directions and for a mole of the formula as it's written. A relative one has the largest as 100, and is null where symmetry forbids the line. Brackets give the direction of the field that is absorbed. Only the main shares of the kinetic energy are given. A line with no motion named may still stretch bonds.", "The remaining notes are on the crystal's structure and ground state.", "The gap in r²SCAN is typically 20 to 30% too narrow, by our tests."], "caution": "Some of these results are doubtful; see the notes after them.", "structure": {"cell": {"a": 3.294, "b": 5.771, "c": 5.372}, "sites": [["In", "2a", 0, 0.176, 0], ["Al", "2b", 0.5, 0.3394, 0.4984], ["N", "2a", 0, 0.1893, 0.5937], ["N", "2b", 0.5, 0.3659, 0.1484]], "relaxed_in": "r²SCAN", "starting_structure": "an ordered model of a disordered alloy, made by putting other elements into a structure from the Materials Project or the Crystallography Open Database and relaxing it with the learned potential PET-OMat"}, "values": {"infrared_active_lines": 17, "strongest_line_cm-1": 541, "its_intensity_km_per_mol": 795, "total_intensity_km_per_mol": 4013, "highest_polar_longitudinal_frequency_cm-1": 804, "lines": [{"frequency_cm-1": 99, "symmetry": "A2", "relative_intensity": null, "raman_active": true, "kinetic_energy": "In 93%"}, {"frequency_cm-1": 122, "symmetry": "A1 (∥ c)", "relative_intensity": 0, "raman_active": true, "kinetic_energy": "In 82%"}, {"frequency_cm-1": 155, "symmetry": "B2 (∥ b)", "relative_intensity": 0, "raman_active": true, "kinetic_energy": "In 90%"}, {"frequency_cm-1": 215, "symmetry": "A2", "relative_intensity": null, "raman_active": true, "kinetic_energy": "Al 68%, N 32%"}, {"frequency_cm-1": 218, "symmetry": "B1 (∥ a)", "relative_intensity": 3, "raman_active": true, "kinetic_energy": "Al 50%, In 27%, N 22%"}, {"frequency_cm-1": 261, "symmetry": "A1 (∥ c)", "relative_intensity": 12, "raman_active": true, "kinetic_energy": "Al 47%, In 29%, N 24%"}, {"frequency_cm-1": 327, "symmetry": "B2 (∥ b)", "relative_intensity": 9, "raman_active": true, "kinetic_energy": "Al 45%, In 29%, N 26%"}, {"frequency_cm-1": 393, "symmetry": "A1 (∥ c)", "relative_intensity": 0, "raman_active": true, "kinetic_energy": "Al 56%, N 26%, In 17%"}, {"frequency_cm-1": 431, "symmetry": "B2 (∥ b)", "relative_intensity": 3, "raman_active": true, "kinetic_energy": "Al 56%, N 32%"}, {"frequency_cm-1": 519, "symmetry": "A1 (∥ c)", "relative_intensity": 72, "raman_active": true, "kinetic_energy": "N 84%"}, {"frequency_cm-1": 523, "symmetry": "A2", "relative_intensity": null, "raman_active": true, "kinetic_energy": "N 94%"}, {"frequency_cm-1": 541, "symmetry": "B1 (∥ a)", "relative_intensity": 100, "raman_active": true, "kinetic_energy": "N 88%"}, {"frequency_cm-1": 550, "symmetry": "B2 (∥ b)", "relative_intensity": 19, "raman_active": true, "kinetic_energy": "N 78%, Al 22%"}, {"frequency_cm-1": 576, "symmetry": "A1 (∥ c)", "relative_intensity": 41, "raman_active": true, "kinetic_energy": "N 65%, Al 34%", "motion": "stretches Al–N"}, {"frequency_cm-1": 582, "symmetry": "B2 (∥ b)", "relative_intensity": 86, "raman_active": true, "kinetic_energy": "N 74%, Al 25%", "motion": "stretches Al–N"}, {"frequency_cm-1": 592, "symmetry": "A2", "relative_intensity": null, "raman_active": true, "kinetic_energy": "N 68%, Al 32%", "motion": "stretches Al–N"}, {"frequency_cm-1": 603, "symmetry": "B1 (∥ a)", "relative_intensity": 60, "raman_active": true, "kinetic_energy": "N 73%, Al 26%", "motion": "stretches Al–N"}, {"frequency_cm-1": 634, "symmetry": "A1 (∥ c)", "relative_intensity": 7, "raman_active": true, "kinetic_energy": "N 94%"}, {"frequency_cm-1": 663, "symmetry": "B2 (∥ b)", "relative_intensity": 24, "raman_active": true, "kinetic_energy": "N 80%, Al 20%", "motion": "stretches Al–N"}, {"frequency_cm-1": 716, "symmetry": "A1 (∥ c)", "relative_intensity": 46, "raman_active": true, "kinetic_energy": "N 81%, Al 19%", "motion": "stretches Al–N"}, {"frequency_cm-1": 724, "symmetry": "B2 (∥ b)", "relative_intensity": 23, "raman_active": true, "kinetic_energy": "N 88%", "motion": "stretches Al–N"}]}, "ground_state": {"method": "r²SCAN", "program": "dft", "energy_above_hull_meV_per_atom": 39, "magnetic_order": "none"}, "notes_on_the_results": {"notes": ["The second strongest line, at 582 cm⁻¹, is 86% as strong as the strongest, so a small error could make them change places.", "The Born charges, as means over directions and each element's atoms, are 2.82 for In, 2.60 for Al and −2.71 for N.", "The remaining notes are on the crystal's structure and ground state.", "Another structure of this formula, one from the Materials Project in space group Pna2_1, lies 26 meV per atom below the crystal."]}, "run_times": {"this_property": ["r²SCAN DFPT Γ-point phonons, permittivity and Born charges with their ground state (8 atoms, 144 k-points, further k-points of its own for the field's response): 22 s on 16 vCPUs (AMD EPYC)."]}}